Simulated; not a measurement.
{"formula": "AgAl(SeO4)2", "space_group": "P-3", "property": "elastic stiffness", "method": {"name": "r²SCAN, from the stresses under strains of about 1% with the atoms relaxed, at 0 K", "program": "dft", "known_error": "In our tests of r²SCAN on semiconductors and insulators without moments, the bulk modulus was typically 6% from the measured one (167 crystals), and the shear modulus 4%, mostly too high (57)."}, "notes": ["The constants are the independent ones, in Voigt's notation, with x along a and y in the plane of a and b.", "The first three moduli are a polycrystal's, as Hill's means of Reuss's and Voigt's bounds, and they give the sound speeds and the Debye temperature. The hydrostatic bulk modulus is a single crystal's, in the limit of zero pressure. The minimum conductivity is Cahill's estimate of what vibrations alone would carry in the same solid fully disordered, at high temperature, and isn't the crystal's.", "An elastically stable crystal can still have unstable vibrations.", "The remaining notes are on the crystal's structure and ground state.", "r²SCAN puts Cu's and Ag's filled d levels too high, so such a compound's gap is typically 0.8 to 1.5 eV too narrow, and can close."], "caution": "Some of these results are doubtful; see the notes after them.", "structure": {"cell": {"a": 4.87, "c": 7.321}, "sites": [["Ag", "1a", 0, 0, 0], ["Al", "1b", 0, 0, 0.5], ["Se", "2d", "1/3", "2/3", 0.2712], ["O", "2d", "1/3", "2/3", 0.0506], ["O", "6g", 0.0363, 0.3267, 0.3452]], "relaxed_in": "r²SCAN", "starting_structure": "a calculated one from the Alexandria database"}, "values": {"bulk_modulus_GPa": 40.9, "shear_modulus_GPa": 26.8, "young_modulus_GPa": 66.0, "poisson_ratio": 0.23, "elastically_stable": true, "elastic_constants_GPa": {"C11": 108, "C12": 20.3, "C13": 29.7, "C33": 37.5, "C44": 26.4, "C14": 7.3, "C15": 2.9}, "density_g_per_cm3": 4.65, "hydrostatic_bulk_modulus_GPa": 36.1, "bulk_modulus_bounds_GPa": [36.1, 45.8], "shear_modulus_bounds_GPa": [22.8, 30.8], "universal_anisotropy_index": 2.0, "bulk_over_shear_modulus": 1.53, "young_moduli_along_x_y_z_GPa": [81.8, 81.8, 23.7], "linear_compressibilities_along_x_y_z_per_TPa": [2.57, 2.57, 22.6], "longitudinal_sound_speed_km_per_s": 4.06, "transverse_sound_speed_km_per_s": 2.4, "mean_sound_speed_km_per_s": 2.66, "debye_temperature_K": 341, "minimum_lattice_thermal_conductivity_W_per_m_K": 0.91}, "ground_state": {"method": "r²SCAN", "program": "dft", "energy_above_hull_meV_per_atom": 16, "magnetic_order": "none"}, "notes_on_the_results": {"notes": ["The crystal is so anisotropic that its polycrystal's shear modulus, and what follows from that, is only a rough guide.", "The remaining notes are on the crystal's structure and ground state.", "Another structure of this formula, one built by analogy with a form of TlAlSe₂O₈, in space group C2/m, lies 16 meV per atom below the crystal."]}, "run_times": {"this_property": ["r²SCAN relaxation in a fixed cell for the elastic constants, 5 runs (12 atoms, 150 k-points): from 6 s (1 step) to 19 s (5 steps) on 16 vCPUs (AMD EPYC), summing to 76 s."]}}